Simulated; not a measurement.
{"formula": "TiNbSe4", "space_group": "C2/m", "property": "Bader charges", "method": {"name": "r²SCAN+rVV10, with Bader's analysis of the density", "program": "our DFT code", "known_error": "In our tests on over 100 crystals, our DFT code's and VASP's mean charges of an element differed by 0.01 e in the median, and by about 0.3 e at most, in perchlorates, where our DFT code's match a calculation with all the electrons."}, "notes": ["A Bader charge is not an oxidation state: in a salt it's usually smaller, and in an alloy it also counts how the atoms share the space.", "Our own script averages the atoms' charges, and gives any maximum of the density on a bond between two like atoms of a non-metal or metalloid to those atoms.", "Electrons between the atoms, as in an electride, count as an atom's unless the density has a maximum there."], "values": {"mean_charges_e": {"Ti": 1.66, "Nb": 1.66, "Se": -0.83}, "mean_basin_volumes_Å3": {"Ti": 9.6, "Nb": 13.3, "Se": 27.3}}, "structure": {"cell": {"a": 13.8, "b": 3.51, "c": 6.097, "beta": 116.4}, "sites": [["Ti", "2a", 0, 0, 0], ["Nb", "2d", 0, 0.5, 0.5], ["Se", "4i", 0.1296, 0, 0.4584], ["Se", "4i", 0.3729, 0, 0.0352]], "relaxed_in": "r²SCAN+rVV10", "starting_structure": "a calculated one from the Alexandria database"}, "ground_state": {"method": "r²SCAN+rVV10", "program": "our DFT code", "energy_above_hull_meV_per_atom": 28, "magnetic_order": "none"}, "run_times": {"this_property": ["Our DFT code, r²SCAN+rVV10 single point with Bader charges (6 atoms, 648 k-points): 11 s on 16 vCPUs (AMD EPYC)."]}}